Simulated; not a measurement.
{"formula": "Ag5SiTe6", "space_group": "C2/m", "property": "plasma frequency and Fermi velocity", "method": {"name": "r²SCAN+rVV10", "program": "The DFT code and BoltzTraP2 26.3.1", "known_error": "In our tests on 28 metals, its plasma frequencies missed the measured ones by 13% in the median and were mostly too high, most of all in the magnets Fe and FeSn, at 1.7 and 2.6 times the measured."}, "notes": ["BoltzTraP2 interpolated the bands from 1549 irreducible k-points. The sums over the Fermi surface are at 300 K, without spin–orbit coupling. The plasma frequency is Drude's, unscreened. All electrons are taken to have one mean free path λ, which isn't calculated. Correlations that make electrons heavier are left out."], "values": {"plasma_frequency_eV": 3.41, "rms_fermi_velocity_1e5_m_per_s": 4.96, "resistivity_times_mean_free_path_1e-16_ohm_m2": 22.0, "lowest_plasma_frequency_eV": 3.16, "highest_plasma_frequency_eV": 3.56, "resistivity_times_mean_free_path_along_best_axis_1e-16_ohm_m2": 20.4, "resistivity_times_mean_free_path_along_worst_axis_1e-16_ohm_m2": 24.8}, "structure": {"cell": {"a": 7.133, "b": 12.267, "c": 7.133, "beta": 110.57}, "sites": [["Ag", "2a", 0, 0, 0], ["Ag", "4g", 0, 0.3431, 0], ["Ag", "4h", 0, 0.1729, 0.5], ["Si", "2d", 0, 0.5, 0.5], ["Te", "4i", 0.2432, 0, 0.7144], ["Te", "8j", 0.2248, 0.3418, 0.7532]], "relaxed_in": "r²SCAN+rVV10", "starting_structure": "a calculated one from the Alexandria database"}, "ground_state": {"method": "r²SCAN+rVV10", "program": "dft", "energy_above_hull_meV_per_atom": 52, "magnetic_order": "none"}, "notes_on_the_results": {"notes": ["The plasma frequency is 3.56 eV along b, 3.50 at 12° from [101] and 3.16 at 12° from [10−1], with a root mean square of 3.41. On their own k-mesh, these sums have 0.44 states per eV and atom at the Fermi level.", "The resistivity times λ is 20.4 × 10⁻¹⁶ Ω m² along b, 21.4 at 12° from [101] and 24.8 at 12° from [10−1], with a harmonic mean of 22.0."]}, "run_times": {"this_property": ["r²SCAN+rVV10 single point with band energies, 8 runs (12 atoms, 180 k-points): from 11 s (bands at 84 k-points) to 1.7 min (bands at 774 k-points) on 16 vCPUs, summing to 5.9 min.", "BoltzTraP2, band interpolation and Boltzmann transport, 4 runs (12 atoms, 6 bands): from 3 s (84 irreducible k-points) to 14 s (1,549 irreducible k-points) on 4 vCPUs (AMD EPYC), summing to 26 s.", "Together these used 96 vCPU-minutes."]}}